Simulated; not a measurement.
{"formula": "Ag2PdF4", "space_group": "I4/mmm", "property": "surface energy and band edges", "of": {"face": "(2 1 3)", "termination": "F (out of AgF2), with AgF (out of AgF2) at 0.75 Å and Pd at 1.15 Å beneath it as cut"}, "method": {"name": "r²SCAN on a slab, with HSE06 for the band edges that are marked so", "program": "dft", "known_error": "In our tests on ten faces, ionisation energies were on average 0.4 eV off in HSE06 and 0.8 in r²SCAN, and up to 1.1 and 1.7 too low (MgO), and seven faces' affinities 0.3 and 0.4 eV off on average, and up to 0.9 and 1.2; the surface energy is untested."}, "notes": ["The cut isn't flat, but goes round some atoms.", "The cut breaks 18.4 Ag–F (2.58 Å) bonds per nm², for the two new faces together.", "The slab is bare and stoichiometric. A learned potential (PET-OMat) chose its cut and starting positions, from which r²SCAN relaxed it, with its middle held. A reconstruction may have been missed.", "The remaining notes are on the crystal's structure and ground state.", "r²SCAN puts Cu's and Ag's filled d levels too high, so such a compound's gap is typically 1 to 2 eV too narrow, and can close."], "caution": "The crystal's structure or ground state is in some doubt; see the notes after the results.", "values": {"surface_energy_J_per_m2": 0.28, "ionisation_energy_eV": 6.64, "electron_affinity_eV": 4.69, "ionisation_energy_hse06_eV": 7.65, "electron_affinity_hse06_eV": 4.35, "gap_at_face_eV": 1.94, "tensile_surface_stress_averaged_over_directions_N_per_m": 0.4, "outer_atoms_move_out_from_slab_middle_A": {"F": -0.17}}, "structure": {"cell": {"a": 5.867, "c": 6.097}, "sites": [["Ag", "4d", 0, 0.5, 0.25], ["Pd", "2a", 0, 0, 0], ["F", "8h", 0.2377, 0.2377, 0]], "relaxed_in": "r²SCAN", "starting_structure": "a calculated one, made by putting other elements into a structure from the Materials Project or the Crystallography Open Database and relaxing it with the learned potential PET-OMat", "slab": {"atoms": 77, "thickness_A": 17.7, "surface_cell": {"a": 5.15, "b": 12.81, "gamma": 98.1}}}, "ground_state": {"method": "r²SCAN", "program": "dft", "energy_above_hull_meV_per_atom": 39, "magnetic_order": "none"}, "notes_on_the_results": {"notes": ["The remaining notes are on the crystal's structure and ground state.", "The crystal's relaxation moved far from the starting structure.", "The crystal's relaxation began in space group Cmce with 14 atoms in the primitive cell, and ended within 0.03 Å of the higher symmetry of space group I4/mmm.", "The crystal lies 39 meV per atom above another structure of this formula, one built by analogy with a form of Ag₂NiF₄, in space group P2_1/c."]}, "run_times": {"this_property": ["The learned potential PET-OMat, first guess at the structure, which DFT may not use (7 atoms): 13 s on 4 vCPUs (Intel Xeon).", "The learned potential PET-OMat, screening and relaxations of candidate slabs, 3 runs (at most 128 atoms): from 2.4 min (1 face) to 6.8 min (12 faces) on 16 vCPUs (AMD EPYC), summing to 12 min.", "r²SCAN relaxation in a fixed cell, 8 runs (cell with vacuum): from 25 s (42 atoms, 16 k-points, 2 steps) to 4.2 min (126 atoms, 4 k-points, 7 steps) on 16 vCPUs, summing to 11 min.", "r²SCAN single point, 6 runs: from 12 s (7 atoms, 96 k-points) to 49 s (28 atoms, 16 k-points, cell with vacuum) on 4 vCPUs (Intel Xeon), summing to 2.5 min.", "r²SCAN single point, 10 runs (cell with vacuum): from 20 s (49 atoms, 3 k-points) to 1.7 min (126 atoms, 4 k-points) on 16 vCPUs (Intel Xeon), summing to 7.7 min.", "r²SCAN single point with band energies, 4 runs (cell with vacuum): from 32 s (42 atoms, 16 k-points, bands at 24 k-points) to 7.9 min (126 atoms, 4 k-points, bands at 14 k-points) on 16 vCPUs (Intel Xeon), summing to 14 min.", "r²SCAN single point with band energies, 2 runs (7 atoms, bands at 1 k-point): 5 s (5×5×5 k-mesh) and 5 s (4×4×4 k-mesh) on 4 vCPUs (Intel Xeon).", "HSE06 single point with band energies (7 atoms, 5×5×5 k-mesh, bands at 4 k-points): 13 s on 16 vCPUs (AMD EPYC).", "HSE06 single point, 4 runs (cell with vacuum): from 51 s (28 atoms, 9 k-points) to 6.1 min (84 atoms, 4 k-points) on 16 vCPUs (Intel Xeon), summing to 13 min.", "Together these used 15 vCPU-hours.", "These runs were for 4 cuts of its faces together."]}}